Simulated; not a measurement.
{"formula": "Pt2RhIn", "space_group": "I4/mmm", "property": "magnetic ground state among collinear orders", "method": {"name": "r²SCAN", "program": "dft", "known_error": "On metals with no moment on V to Ni or in an f shell in our tests, it told rightly whether a magnet has a net moment or is an antiferromagnet in 4 of 7, gave moments to 7 of 18 that have no magnetic order, and made weak magnets' moments several times too large. Its competing phases and elements may have used any of our builds. Put on one zero, their energies agreed within 0.13 meV per atom in nine of ten, but about one magnetic run in fifty ended in another state."}, "notes": ["The moments are spins alone, and a site's is that within a sphere whose radius is about 0.4 of its atom's shortest bond.", "The values with spin–orbit coupling rest on a further run, with no atom moved and the spins started along c. All the others leave it out.", "The magnetic orders were compared without spin–orbit coupling, which is strong on Rh, and can change which is lowest.", "r²SCAN can give a metal moments that are too large, or that the real one lacks, and can choose the wrong order."], "caution": "Some of these results are doubtful; see the notes after them.", "structure": {"cell": {"a": 4.017, "c": 7.916}, "sites": [["Pt", "4d", 0, 0.5, 0.25], ["Rh", "2a", 0, 0, 0], ["In", "2b", 0, 0, 0.5]], "relaxed_in": "r²SCAN", "starting_structure": "a calculated one from the Alexandria database"}, "values": {"magnetic_order": "ferromagnetic", "kind_of_order_is_decided_in_this_method": true, "net_moment_μB_per_formula_unit": 1.37, "magnetisation_T": 0.25, "site_moments_μB": {"Pt": 0.28, "Rh": 0.86}, "spin_polarisation_at_fermi_level_percent": -43, "with_spin_orbit": {"sizes_of_spin_moments_μB": {"Pt": 0.25, "Rh": 0.79}, "net_spin_moment_μB_per_formula_unit": 1.25}, "without_it_on_the_same_k_points": {"sizes_of_spin_moments_μB": {"Pt": 0.29, "Rh": 0.88}, "net_spin_moment_μB_per_formula_unit": 1.41}, "list_of_orders": [{"order": "parallel spins", "energy_meV_per_magnetic_atom": 0}, {"order": "spins opposed in all of the Rh–Rh pairs at 4.02 Å and half at 4.87 Å", "energy_meV_per_magnetic_atom": 28}, {"order": "spins opposed in half of the Rh–Rh pairs at 4.02 Å and 1/4 at 4.87 Å (0.6 μB on Rh)", "energy_meV_per_magnetic_atom": 50}, {"order": "spins opposed in half of the Rh–Rh pairs at 4.02 Å and half at 4.87 Å (0.5 μB on Rh)", "energy_meV_per_magnetic_atom": 56}]}, "ground_state": {"method": "r²SCAN", "program": "dft", "energy_above_hull_meV_per_atom": 71}, "notes_on_the_results": {"notes": ["By their coarse meshes of k-points, the list's energies can be several meV off.", "The polarisation is averaged over about 0.1 eV, and is negative since it favours the minority spin.", "This is the lowest state found from six collinear starts. The list's distances and energies, per Rh, are from rougher runs with fewer k-points, on the structure relaxed from parallel spins. With the two compared states relaxed and with the full k-points, the best other state lies 27 meV per Rh higher. The list leaves out further states, from +67 up."]}}